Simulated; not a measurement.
{"formula": "AlGeO3", "space_group": "P-31m", "property": "point defect", "of": {"defect": "O vacancy"}, "method": {"name": "HSE06 supercell at one k-point, with the atoms held where r²SCAN left them after a search in PBEsol, and corrected for its size", "program": "VASP 6.6.1, with our DFT code for the band gap and the permittivities, and pydefect 0.10.1 for the correction", "known_error": "Seven anion vacancies' levels were 0.5 eV from measured ones on average."}, "notes": ["Charges from +2 to −2 were calculated, in a supercell of 80 atoms whose images lie 9.6 Å apart. There, at one mean-value k-point, away from Γ, VASP relaxed twelve defect structures with PBEsol, and then, with r²SCAN, the best at each charge that the defect held. A relaxation stops, often at its first step in the second functional, once it is predicted to gain under 4 meV more in the first or 8 meV in the second, and that gain is counted. One that runs out of steps may have up to 50 meV left. The size correction (after Kumagai and Oba) uses a static permittivity of 6.8 to 9.9 by axis.", "Only the nearest neighbours are listed, so longer bonds may be left out.", "The remaining notes are on the crystal's structure and ground state.", "The gap in r²SCAN is typically 20 to 30% too narrow, by our tests."], "caution": "Some of these results are doubtful; see the notes after them.", "structure": {"cell": {"a": 4.822, "c": 5.785}, "sites": [["Al", "2c", "1/3", "2/3", 0], ["Ge", "2e", 0, 0, 0.2916], ["O", "6k", 0.3446, 0, 0.1798]], "relaxed_in": "r²SCAN", "starting_structure": "a calculated one from the Open Quantum Materials Database"}, "values": {"host_band_gap_eV": 5.04, "stable_charges": [2, 1, 0], "transition_levels": [{"charges": "+2/+1", "above_valence_band_eV": 1.5, "below_conduction_band_eV": 3.54}, {"charges": "+1/0", "above_valence_band_eV": 1.75, "below_conduction_band_eV": 3.29}]}, "ground_state": {"method": "r²SCAN", "program": "our DFT code", "energy_above_hull_meV_per_atom": 19, "magnetic_order": "none"}, "notes_on_the_results": {"notes": ["VASP then ran HSE06 on three of the defect's structures and on the perfect cell, with the atoms held. Those are the states that were stable in r²SCAN or might become so, and the hybrid hasn't tested any other charge. The valence-band top is the perfect cell's highest level, moved by r²SCAN's step from its k-point to the true top, and the gap of 5.0 eV is HSE06's by our DFT code.", "As the Fermi level rises through the gap, the defect's charge goes from +2 to +1, then 0. (+2/+1) lies 1.50 eV above the valence-band top and 3.54 eV below the conduction-band bottom. (+1/0) lies 1.75 eV above the valence-band top and 3.29 eV below the conduction-band bottom. No negative state was found to be stable in the gap.", "Counting from the valence-band top, the study from r²SCAN's energies, in the same gap, has (+2/+1) at 1.35 eV; (+1/0) at 1.73 eV.", "At a charge of 0, its nearest Ge (at first 1.78 Å away) moves about 0.3 Å inwards, and its 2 nearest Al (at first 1.89 Å away) move about 0.15 Å outwards. At a charge of +1, with one unpaired electron and 45% of the atoms' spin on one Ge, its nearest Ge (at first 1.78 Å away) moves by under 0.05 Å on average, and its 2 nearest Al (at first 1.89 Å away) move about 0.25 Å outwards. At a charge of +2, one Ge atom nearby moves 1.0 Å away from the site, and then has 3 O at 1.76 to 2.05 Å.", "HSE06 often makes so wide a gap too narrow, by a few tenths of an eV or, in the widest, by over 2 eV, so levels may lie further from one edge or both than is given, and one just inside the true gap may be missed."]}, "run_times": {"this_property": ["Our DFT code, r²SCAN single point (10 atoms, 81 k-points): 8 s on 4 vCPUs (AMD EPYC 7R43).", "Our DFT code, HSE06 single point with band energies (10 atoms, 4×4×4 k-mesh, bands at 1 k-point): 8 s on 16 vCPUs (AMD EPYC).", "Our DFT code, r²SCAN single point with band energies (10 atoms, 180 k-points, bands at 4 k-points): 6 s on 4 vCPUs (Intel Xeon 6975P-C).", "Our DFT code, r²SCAN DFPT Γ-point phonons, permittivity and Born charges with their ground state (10 atoms, 81 k-points, further k-points of its own for the field's response): 22 s on 4 vCPUs (AMD EPYC 9R45).", "pydefect, finite-size charge corrections, 13 runs: 2 to 4 s each on 4 vCPUs (AMD EPYC), summing to 37 s.", "Its runs, timed or not, include those on the perfect crystal, and the semilocal search for the defect's structures."]}}